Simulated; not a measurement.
{"material": "amorphous Si₆₀B₄₀ oxynitride with 59% N", "family": "silicate glasses and oxynitrides", "design": {"base": "Si", "second": "B", "second_percent": 40, "third": null, "third_percent": 0, "fourth": null, "fourth_percent": 0, "nitrogen": 59}, "nominal_atomic_percent": {"B": 16.74, "N": 34.31, "O": 23.84, "Si": 25.11}, "method": "One cell of this glass, which learned potentials quenched from the melt and DFT then relaxed. One cell's values scatter about the glass's. Springs kept the hot anions from pairing. So fast a quench leaves more disorder than a real glass has, and the composition may really crystallise or unmix. VASP then calculated the cells in r²SCAN+rVV10 at one k-point, without spin. A cell counts as relaxed if no force is over 0.15 eV/Å. A learned potential proposes how the ions follow a strain or a field, and directions in which it slides are pinned. That can leave one cell's modulus a fifth too high. The moduli are Voigt's averages, an upper bound. Neighbours are counted within 1.32 times the cation's usual distance to its three nearest anions, and their means are over the cations. The mean bond length averages each kind of bond's median. The formation energy is from the elements' crystals and molecules, whose runs had their own cutoff and k-meshes, with no correction. The electrons' responses are plain r²SCAN's. The spectrum is of independent electrons on a finer mesh, with the empty bands raised by HSE06's shift. Tauc's line is fitted where α is 30,000 to 200,000 per cm, and no gap is given where it ends well below the cells' lowest transitions. The index is at 633 nm, from ε∞ in a finite field, with that spectrum's dispersion.", "check_against_measurements": {"summary": "Against measurements on dense films and bulk glasses of oxides and oxynitrides, this method's mean error, and its root-mean-square error in a change, were: density 1% low and 5% (45 cases); Young's modulus 18% low and 21% (29 cases); index 1% high and 3% (34 cases); dielectric constant κ 3% low and 37% (76 cases); Tauc gap 13% low and 23% (31 cases, and 1 with no value). Over amorphous materials of all sorts, they were 1% high and 2% for 50 bond lengths, and 1% high and 13% for 53 coordination numbers. No formation energy or thermal conductivity was compared.", "properties": {"density": {"bar": "met", "least_change_taken_as_resolved": "12%"}, "Young's modulus": {"bar": "missed, with an error in a change of 21% (23% among films), against a bar of 11% and 64% for predicting no change", "least_change_taken_as_resolved": "26%"}, "refractive index": {"bar": "missed, with an error in a change of 4.1% among films, against a bar of 3.5% and 19% for predicting no change", "least_change_taken_as_resolved": "7%"}, "dielectric constant κ": {"bar": "missed, with an error in a change of 37% (45% among films), against a bar of 15% and 90% for predicting no change", "least_change_taken_as_resolved": "57%"}, "Tauc gap": {"bar": "missed, with an error in a change of 23%, against a bar of 9% and 39% for predicting no change", "least_change_taken_as_resolved": "26%"}, "mean bond length": {"bar": "missed, with an error in a change of 2.7% among films, against a bar of 2% and 22% for predicting no change", "least_change_taken_as_resolved": "4%"}, "mean coordination number": {"bar": "missed, with an error in a change of 13% (15% among films), against a bar of 10% and 69% for predicting no change", "least_change_taken_as_resolved": "17%"}}}, "caution": "Some of these results are doubtful; see the notes after them.", "atoms_in_the_cell": {"B": 17, "N": 35, "O": 23, "Si": 25}, "density_g_per_cm3": 2.547, "youngs_modulus_gpa": 170.465, "mean_coordination": 3.595, "mean_bond_length_angstrom": 1.612, "formation_energy_ev_per_atom": -1.651, "static_dielectric_constant": 5.885, "refractive_index": 1.789, "tauc_gap_ev": 4.428, "bulk_modulus_gpa": 107.164, "shear_modulus_gpa": 69.02, "electronic_dielectric_constant": 3.126, "hse06_gap_between_levels_at_gamma_ev": 3.865, "failures": [], "structure_from_the_learned_potential": {"cubic_cell_side_angstrom": 10.431, "positions_angstrom": {"B": [[9.651, 3.957, 1.203], [5.44, 0.566, 3.08], [6.791, 6.844, 2.207], [7.587, 9.322, 2.571], [5.07, 1.537, 8.219], [0.638, 9.498, 7.288], [6.583, 3.588, 8.231], [7.719, 0.209, 10.299], [10.066, 5.997, 3.01], [8.285, 2.503, 10.165], [4.184, 9.181, 3.429], [8.553, 3.834, 3.313], [5.127, 6.003, 0.746], [3.705, 8.125, 5.488], [6.951, 0.982, 6.519], [3.764, 6.495, 9.276], [9.323, 10.059, 6.854]], "N": [[5.844, 3.68, 0.724], [10.074, 2.598, 6.295], [8.141, 9.512, 9.902], [6.868, 0.03, 3.098], [0.174, 10.383, 6.207], [9.54, 1.064, 3.868], [4.419, 8.021, 4.215], [4.466, 5.418, 9.952], [2.404, 7.452, 5.626], [0.422, 3.335, 0.61], [1.915, 9.25, 7.863], [9.758, 8.965, 7.666], [9.512, 4.527, 2.552], [8.241, 0.543, 7.018], [8.431, 3.811, 0.415], [1.156, 5.014, 5.965], [3.937, 7.795, 9.814], [8.405, 4.252, 4.809], [4.11, 8.705, 6.77], [3.932, 0.772, 8.716], [7.395, 1.51, 0.294], [6.46, 6.172, 3.521], [3.798, 9.116, 2.044], [2.872, 6.308, 8.092], [6.578, 6.193, 0.907], [5.398, 2.886, 8.646], [6.988, 4.854, 8.79], [3.614, 5.389, 4.409], [7.622, 2.761, 2.881], [7.501, 3.071, 7.229], [6.945, 1.652, 5.196], [4.3, 0.15, 3.905], [3.073, 3.066, 10.282], [9.24, 2.103, 9.154], [4.287, 6.461, 1.863]], "O": [[1.282, 1.378, 9.229], [3.952, 2.664, 4.555], [1.093, 9.942, 2.741], [9.13, 6.575, 4.027], [5.8, 0.88, 7.245], [1.017, 6.016, 3.494], [8.087, 7.145, 8.642], [6.976, 8.175, 2.197], [1.652, 1.541, 4.425], [10.016, 6.768, 1.794], [2.518, 0.527, 0.732], [3.118, 0.791, 6.277], [3.443, 3.997, 6.79], [1.581, 5.703, 0.316], [5.282, 1.591, 2.202], [1.384, 4.179, 8.593], [8.942, 9.392, 2.398], [10.321, 7.688, 9.86], [10.133, 0.843, 1.027], [5.763, 4.191, 5.51], [1.858, 8.14, 1.059], [7.365, 6.296, 6.218], [9.333, 5.108, 7.31]], "Si": [[8.895, 2.078, 7.491], [4.699, 6.437, 3.55], [0.234, 1.313, 5.205], [4.149, 4.056, 5.32], [10.042, 0.137, 2.501], [3.247, 1.237, 4.746], [0.655, 7.014, 0.652], [7.826, 1.295, 3.803], [9.998, 4.311, 6.061], [7.761, 5.992, 4.65], [2.261, 9.707, 1.669], [7.088, 3.292, 5.598], [7.055, 4.787, 0.106], [1.964, 6.007, 4.778], [2.685, 7.795, 7.317], [1.663, 4.154, 10.216], [9.048, 8.363, 9.088], [2.2, 4.881, 7.388], [2.803, 1.414, 9.83], [3.653, 7.776, 0.985], [6.541, 2.418, 1.57], [0.105, 1.836, 10.228], [4.602, 3.725, 9.984], [3.376, 10.125, 7.428], [7.93, 5.857, 7.722]]}}, "structure_relaxed_by_dft": {"cubic_cell_side_angstrom": 10.437, "positions_angstrom": {"B": [[9.666, 3.97, 1.199], [5.44, 0.565, 3.075], [6.803, 6.835, 2.209], [7.597, 9.322, 2.572], [5.07, 1.543, 8.211], [0.637, 9.511, 7.291], [6.578, 3.592, 8.22], [7.712, 0.225, 10.294], [10.069, 6.002, 3.011], [8.288, 2.525, 10.149], [4.193, 9.172, 3.435], [8.552, 3.842, 3.298], [5.137, 6.0, 0.747], [3.729, 8.119, 5.5], [6.96, 0.999, 6.526], [3.768, 6.494, 9.275], [9.33, 10.077, 6.869]], "N": [[5.849, 3.681, 0.711], [10.084, 2.612, 6.291], [8.153, 9.528, 9.923], [6.873, 0.029, 3.08], [0.178, 10.412, 6.228], [9.544, 1.055, 3.878], [4.425, 8.016, 4.221], [4.468, 5.42, 9.959], [2.411, 7.464, 5.629], [0.432, 3.326, 0.621], [1.911, 9.263, 7.863], [9.762, 8.963, 7.667], [9.518, 4.542, 2.554], [8.251, 0.553, 7.021], [8.455, 3.83, 0.404], [1.142, 5.038, 5.977], [3.916, 7.791, 9.82], [8.397, 4.254, 4.807], [4.112, 8.696, 6.789], [3.934, 0.778, 8.718], [7.395, 1.531, 0.274], [6.459, 6.157, 3.525], [3.811, 9.107, 2.046], [2.87, 6.306, 8.089], [6.588, 6.192, 0.91], [5.394, 2.891, 8.639], [6.991, 4.853, 8.784], [3.608, 5.386, 4.424], [7.632, 2.766, 2.866], [7.5, 3.057, 7.23], [6.941, 1.655, 5.189], [4.293, 0.14, 3.898], [3.075, 3.06, 10.283], [9.255, 2.113, 9.16], [4.298, 6.454, 1.861]], "O": [[1.281, 1.36, 9.236], [3.972, 2.654, 4.566], [1.112, 9.956, 2.757], [9.132, 6.583, 4.034], [5.801, 0.884, 7.249], [1.022, 6.034, 3.493], [8.107, 7.144, 8.668], [6.989, 8.165, 2.232], [1.654, 1.56, 4.433], [10.018, 6.779, 1.79], [2.527, 0.513, 0.728], [3.118, 0.768, 6.27], [3.412, 3.975, 6.788], [1.569, 5.705, 0.318], [5.282, 1.591, 2.195], [1.383, 4.178, 8.611], [8.961, 9.391, 2.403], [10.335, 7.712, 9.869], [10.142, 0.837, 1.037], [5.754, 4.197, 5.547], [1.857, 8.148, 1.071], [7.386, 6.315, 6.222], [9.334, 5.112, 7.325]], "Si": [[8.913, 2.088, 7.497], [4.699, 6.428, 3.554], [0.235, 1.324, 5.211], [4.143, 4.051, 5.329], [10.058, 0.132, 2.513], [3.249, 1.23, 4.741], [0.656, 7.025, 0.652], [7.824, 1.3, 3.798], [10.002, 4.322, 6.075], [7.761, 5.988, 4.651], [2.277, 9.713, 1.684], [7.084, 3.292, 5.602], [7.071, 4.795, 0.099], [1.962, 6.021, 4.786], [2.674, 7.799, 7.324], [1.668, 4.147, 10.237], [9.056, 8.383, 9.097], [2.186, 4.88, 7.396], [2.803, 1.407, 9.834], [3.655, 7.772, 0.988], [6.545, 2.417, 1.56], [0.109, 1.831, 10.239], [4.606, 3.726, 9.98], [3.386, 10.125, 7.438], [7.933, 5.872, 7.732]]}}, "notes_on_the_results": {"known_limit": "Over the 6 cells of amorphous Si₆₀B₄₀ oxynitride with 59% N, 8 of the 102 B atoms have only two neighbours. The learned potential's fast quench often leaves such atoms, so boron's coordination here, and the properties that depend on it, needn't be a real glass's."}, "run_times": ["melt and quench on the learned potential PET-MAD-S 1.6 (with VASP's single points, to correct its pressure), 6 runs (100 to 103 atoms): 3,240 to 15,683 s each on 4 vCPUs (AMD EPYC, Intel Xeon).", "r²SCAN+rVV10 relaxation in VASP, 6 runs (100 to 103 atoms): 229 to 402 s each on 16 vCPUs (AMD EPYC, Intel Xeon).", "r²SCAN response to a field in VASP, 4 runs (100 to 103 atoms): 749 to 1,369 s each on 16 vCPUs (AMD EPYC, Intel Xeon).", "r²SCAN+rVV10 force constants in VASP, 4 runs (100 to 103 atoms): 402 to 756 s each on 16 vCPUs (AMD EPYC, Intel Xeon).", "r²SCAN+rVV10 elastic constants in VASP, 6 runs (100 to 103 atoms): 501 to 923 s each on 16 vCPUs (AMD EPYC, Intel Xeon).", "HSE06 levels in VASP, 4 runs (100 to 103 atoms): 132 to 153 s each on 16 vCPUs (AMD EPYC, Intel Xeon).", "r²SCAN optical spectrum in VASP, 4 runs (100 to 103 atoms): 453 to 713 s each on 16 vCPUs (AMD EPYC).", "r²SCAN response to a field in VASP (again, by damped steps, as the Born charges had missed their sum rule) (103 atoms): 2,344 s on 16 vCPUs (AMD EPYC)."]}